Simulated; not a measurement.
{"formula": "UTeO5", "space_group": "Pbcm", "property": "Bader charges", "method": {"name": "r²SCAN+rVV10, with Bader's analysis of the density", "program": "our DFT code", "known_error": "In our tests on over 100 crystals, our DFT code's and VASP's mean charges of an element differed by 0.01 e in the median, and by about 0.3 e at most, in perchlorates, where our DFT code's match a calculation with all the electrons."}, "notes": ["Sites are numbered by element in the order of the structure's list, and are given only where an element's atoms differ by 0.05 e or more.", "A Bader charge is not an oxidation state: in a salt it's usually smaller, and in an alloy it also counts how the atoms share the space.", "Our own script averages the atoms' charges, and gives any maximum of the density on a bond between two like atoms of a non-metal or metalloid to those atoms.", "The values leave out spin–orbit coupling.", "The remaining notes are on the crystal's structure and ground state.", "The crystal's relaxation began in space group Pca2_1 with 28 atoms in the primitive cell, and ended within 0.03 Å of the higher symmetry of space group Pbcm.", "Where empty 5f levels set the gap, that in r²SCAN+rVV10 can be far narrower than a hybrid functional's, and we haven't tested it against measurement.", "With spin–orbit coupling a gap in r²SCAN+rVV10 is usually too narrow, so it needn't be nearer the real one than the gap without."], "caution": "The crystal's structure or ground state is in some doubt; see the notes after the results.", "structure": {"cell": {"a": 5.278, "b": 9.28, "c": 7.945}, "sites": [["U", "4a", 0, 0, 0], ["Te", "4d", 0.376, 0.2444, 0.25], ["O", "4c", 0.2453, 0.25, 0], ["O", "4d", 0.0783, 0.1262, 0.25], ["O", "4d", 0.2203, 0.4265, 0.25], ["O", "8e", 0.2823, 0.5983, 0.5533]], "relaxed_in": "r²SCAN+rVV10", "starting_structure": "a calculated one from the Materials Project"}, "values": {"mean_charges_e": {"U": 3.07, "Te": 2.47, "O": -1.11}, "charges_of_unlike_sites_e": {"O1": -1.24, "O2": -1.19, "O3": -1.21, "O4": -0.95}, "mean_basin_volumes_Å3": {"U": 14.2, "Te": 16.9, "O": 13.2}}, "ground_state": {"method": "r²SCAN+rVV10", "program": "our DFT code", "energy_above_hull_meV_per_atom": 0, "magnetic_order": "none"}, "notes_on_the_results": {"notes": ["The remaining notes are on the crystal's structure and ground state.", "The crystal's relaxation moved far from the starting structure."]}, "run_times": {"this_property": ["Our DFT code, r²SCAN+rVV10 single point with Bader charges (28 atoms, 108 k-points): 53 s on 16 vCPUs (AMD EPYC)."]}}